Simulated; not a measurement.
{"formula": "Sr2Pd6GeBi", "space_group": "C2/m", "property": "optical response and colour of a metal", "method": {"name": "r²SCAN", "program": "dft", "known_error": "In our tests on 21 metals, its reflectance near 633 nm missed the measured one by 4 percentage points in the median, but by 19 to 28 in copper, TiN and AuAl₂, and in an earlier test by 38 in VN."}, "notes": ["The spectrum is that of independent particles, without local fields or spin–orbit coupling. The free electrons' damping isn't calculated, but taken as 0.1 eV. The transitions between bands are smeared by 0.1 eV, and their lifetimes, which would smooth peaks and dips, are left out.", "A reflectance is a flat surface's at normal incidence, and the colour is that of its mirror reflection in daylight. They and ε are means over polarisations. The film is free-standing and has that mean ε, and the sunlight is AM1.5G. The sphere is far smaller than the wavelength, and a value for a range is a mean over photon energy.", "The lowest plasmon is taken as the first energy at which ε₁ rises through zero with an ε₂ under 2, or under 5 if that zero is sharp. The strongest peak of energy loss can lie far higher. Over 8 eV ε₁ often grazes zero, so the plasmon can be many eV wide, and another zero could have counted. Its energy hasn't been tested against measurement."], "structure": {"cell": {"a": 12.15, "b": 5.604, "c": 8.675, "beta": 130.92}, "sites": [["Sr", "4i", 0.2533, 0, 0.7238], ["Pd", "4i", 0.2449, 0, 0.0994], ["Pd", "8j", 0.0125, 0.2465, 0.7771], ["Ge", "2a", 0, 0, 0], ["Bi", "2d", 0, 0.5, 0.5]], "relaxed_in": "r²SCAN", "starting_structure": "a calculated one from the Alexandria database"}, "values": {"unscreened_plasma_energy_of_free_electrons_eV": 3.04, "least_unscreened_plasma_energy_over_polarisations_eV": 2.43, "polarisation_of_plasmon_and_onset": "in the direction in which the crystal conducts best", "lowest_plasmon_eV": 9.35, "interband_onset_eV": null, "reflectance_percent": {"450 nm": 52, "550 nm": 51, "633 nm": 49, "650 nm": 49}, "permittivity_at_633_nm": {"ε1": 0.92, "ε2": 16}, "interband_ε2": {"0.5 eV": 63, "0.75 eV": 30, "1 eV": 21, "1.25 eV": 19, "1.5 eV": 20, "2 eV": 16, "3 eV": 9.9, "5 eV": 4.4}, "colour_CIELAB": {"L*": 77, "a*": -1, "b*": -1, "C*": 1}, "sunlight_absorbed_by_an_opaque_piece_percent": 46, "daylight_through_a_10_nm_film_percent": 28, "width_of_hyperbolic_range_eV": 0.0, "absorption_of_a_small_sphere_in_water_um2_per_um3": {"400 to 700 nm": 19, "700 to 1350 nm": 7.4}, "mean_interband_ε2_from_800_to_2500_nm": 27}, "ground_state": {"method": "r²SCAN", "program": "dft", "energy_above_hull_meV_per_atom": 74, "magnetic_order": "none"}, "notes_on_the_results": {"notes": ["The free electrons' plasma energy is 3.04 eV (3.4 at 17° from c, 3.2 along b and 2.4 at 24° from a). The plasmon is given for light polarised in the direction in which the crystal conducts best. With the transitions between bands, the lowest plasmon lies at 9.35 eV, where that polarisation's ε₁ rises through zero and ε₂, with the free electrons' part, is 1.7.", "For light polarised in the direction in which the crystal conducts best, the ε₂ of the transitions between bands is already over 1 at 0.3 eV, the lowest energy that is looked at, so no onset is given. A clear window, in which it stays under 1 just above the plasmon, is looked for only where the plasmon lies under 5 eV.", "At 633 nm, by axis, ε is −3.5 + 19i at 4° from c, 1.6 + 13i along b and 4.7 + 16i nearly perpendicular to the bc plane. Depending on the polarisation, the reflectance runs from 45 to 57%, a contrast of 12 points.", "The absorption of a small sphere of it in water has no strong, clear peak between 0.5 and 5 eV, but rises to 82 μm² per μm³ by 5 eV. The sphere's plasmon needs ε₁ near −3.5 and a small ε₂.", "From 5.14 eV to 8 eV, the highest that is looked at, ε₁ is negative for one polarisation and positive for another, and that is the widest of several such stretches. But to count as hyperbolic it has to be larger in size than ε₂ in both, and no such range is 0.05 eV wide. Within that stretch it comes nearest at 6.60 eV, where ε is −0.76 + 3.2i at 3° from c and 0.76 + 3.3i nearly perpendicular to the bc plane."]}, "run_times": {"this_property": ["r²SCAN single point with independent-particle optics (10 atoms, 288 k-points, 144-point k-mesh for the optics, 183 bands, k·p interpolation between the k-points): 44 s on 16 vCPUs (AMD EPYC)."]}}